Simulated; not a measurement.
{"formula": "TiCo4Zn", "space_group": "F-43m", "property": "relaxed structure and formation energy", "method": {"name": "r²SCAN", "program": "dft", "known_error": "On magnetic metals in our tests, it missed measured formation enthalpies by 0.08 eV per atom and volumes by 2% on average. Its competing phases and elements may have used any of our builds. Put on one zero, their energies agreed within 0.13 meV per atom in nine of ten, but about one magnetic run in fifty ended in another state."}, "notes": ["A learned potential took the relaxation's first steps, and DFT finished it. No distortion of lower symmetry was looked for, except any that an order of spins or orbitals brings, so the crystal may be unstable against one.", "In our tests the cohesive energies of 22 transition metals missed by 0.4 eV per atom on average, and a compound carries its elements' errors in proportion.", "The states at the Fermi level are averaged over about 0.1 eV.", "The formation energy is relative to ω-Ti (lower in r²SCAN than its usual form), ferromagnetic fcc Co (lower in r²SCAN than its usual form) and hcp Zn.", "Our list of phases has no other structure of this formula, so none was compared.", "r²SCAN puts the magnetic metals Cr, Fe and Co too low in energy beside many of their compounds, so one that has been made can seem unstable, most of all where that element is among its competing phases. In our tests, the formation energies of CoSb, Co₂P, Zr₂Co, HfCo₂, FeGe, FeSi and Cr₃Si lay about 0.1 to 0.2 eV per atom above measured ones, but those of Pt's alloys with Cr or Fe (CrPt₃, FePt, FePt₃ and Fe₃Pt) lay about as far below.", "r²SCAN can give a metal moments that are too large, or that the real one lacks, and can choose the wrong order."], "values": {"formation_energy_eV_per_atom": -0.126, "energy_above_hull_meV_per_atom": 66, "cohesive_energy_eV_per_atom": 4.3, "band_gap_eV": 0.0, "states_at_fermi_level_per_eV_per_atom": 1.07, "unenhanced_sommerfeld_coefficient_mJ_per_K2_per_mol_of_atoms": 2.52, "density_g_per_cm3": 7.9, "volume_Å3_per_atom": 12.22, "magnetic_order": "ferrimagnetic", "kind_of_order_is_decided_in_this_method": true, "net_moment_μB_per_formula_unit": 5.53, "dimensions_of_bonding": 3, "is_polar": false, "nearest_neighbours_Å": {"Co–Co": 2.34, "Co–Zn": 2.75, "Ti–Co": 2.75}, "neighbours": {"Ti": "12 Co at 2.75 Å and 4 Zn at 2.88 Å", "Co": "6 Co (3 at 2.34 and 3 at 2.35 Å), 3 Ti at 2.75 Å and 3 Zn at 2.75 Å [icosahedron]", "Zn": "12 Co at 2.75 Å and 4 Ti at 2.88 Å"}, "lowest_mixture_of_other_formulas": [{"formula": "TiCo2Zn", "space_group": "Fm-3m", "share_of_atoms": 0.667, "formation_energy_eV_per_atom": -0.288, "structure_is_from": "the Materials Project"}, {"formula": "Co", "share_of_atoms": 0.333}], "energy_above_that_mixture_meV_per_atom": 66}, "structure": {"cell": {"a": 6.644}, "sites": [["Ti", "4a", 0, 0, 0], ["Co", "16e", 0.6252, 0.6252, 0.6252], ["Zn", "4c", 0.25, 0.25, 0.25]], "relaxed_in": "r²SCAN", "before_relaxation": {"source": "a calculated one from the Alexandria database", "space_group": "F-43m", "cell": {"a": 6.638}, "sites": [["Ti", "4a", 0, 0, 0], ["Co", "16e", 0.6247, 0.6247, 0.6247], ["Zn", "4c", 0.25, 0.25, 0.25]]}}, "notes_on_the_results": {"notes": ["The hull is built from a list of measured and predicted phases of these elements, in the same method. Most of those were relaxed by a learned potential and then loosely by DFT, which in a few left the potential's cell as it was. Where a further search of such a phase's structure and magnetic order ended lower and lowers the hull, that result counts."]}, "run_times": {"relaxation_and_ground_state": ["The learned potential PET-OMat, first guess at the structure, which DFT may not use (6 atoms): 13 s on 4 vCPUs (Intel Xeon).", "r²SCAN single point (6 atoms, 5×5×5 k-mesh, spin-polarised): 21 s on 4 vCPUs (Intel Xeon).", "r²SCAN relaxation (6 atoms, 8×8×8 k-mesh, spin-polarised, 5 steps): 25 s on 4 vCPUs (Intel Xeon).", "r²SCAN relaxation, 2 runs (6 atoms, spin-polarised): 10 s (8×8×8 k-mesh, 6 steps) and 17 s (11×11×11 k-mesh, 4 steps) on 16 vCPUs (AMD EPYC).", "r²SCAN single point, 14 runs: from 5 s (6 atoms, 432 k-points, light settings) to 89 s (6 atoms, 11×11×11 k-mesh, spin-polarised) on 4 vCPUs (Intel Xeon), summing to 5.5 min.", "r²SCAN single point (12 atoms, 216 k-points, spin-polarised, light settings): 7 s on 16 vCPUs (AMD EPYC).", "r²SCAN single point with band energies (6 atoms, 11×11×11 k-mesh, bands at 108 k-points, spin-polarised): 27 s on 4 vCPUs (Intel Xeon).", "Together these used 37 vCPU-minutes."]}}